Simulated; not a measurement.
{"formula": "MnS2O6F2", "space_group": "P-3", "property": "Bader charges", "method": {"name": "r²SCAN+U+rVV10 (U = 1.7 eV on Mn), with Bader's analysis of the density", "program": "our DFT code", "known_error": "In our tests on over 100 crystals, our DFT code's and VASP's mean charges of an element differed by 0.01 e in the median, and by about 0.3 e at most, in perchlorates, where our DFT code's match a calculation with all the electrons."}, "notes": ["A Bader charge is not an oxidation state: in a salt it's usually smaller, and in an alloy it also counts how the atoms share the space.", "Our own script averages the atoms' charges, and gives any maximum of the density on a bond between two like atoms of a non-metal or metalloid to those atoms.", "The remaining notes are on the crystal's structure and ground state.", "In our tests on oxides of divalent Mn or Ni, the gap in r²SCAN with a U was mostly too narrow, by up to 1.8 eV.", "r²SCAN+U+rVV10 can choose the wrong magnetic order, or give one to a crystal that really has none."], "values": {"mean_charges_e": {"Mn": 1.67, "S": 4.11, "O": -1.41, "F": -0.72}, "mean_basin_volumes_Å3": {"Mn": 9.8, "S": 3.6, "O": 16.2, "F": 15.0}}, "structure": {"cell": {"a": 5.104, "c": 6.683}, "sites": [["Mn", "1a", 0, 0, 0], ["S", "2d", "1/3", "2/3", 0.2391], ["O", "6g", 0.0769, 0.3755, 0.188], ["F", "2d", "1/3", "2/3", 0.4723]], "relaxed_in": "r²SCAN+U+rVV10 (U = 1.7 eV on Mn)", "starting_structure": "a guess, made by putting other elements into another crystal's structure, and relaxing or resizing it with learned potentials"}, "ground_state": {"method": "r²SCAN+U+rVV10", "program": "our DFT code", "energy_above_hull_meV_per_atom": 0, "magnetic_order": "antiferromagnetic"}, "notes_on_the_results": {"notes": ["The basins leave out 4% of the cell, where the density is under 0.001 electrons per bohr³."]}, "run_times": {"this_property": ["Our DFT code, r²SCAN+U+rVV10 single point with Bader charges (22 atoms, 144 k-points, spin-polarised): 64 s on 16 vCPUs (AMD EPYC)."]}}